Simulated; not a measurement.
{"formula": "Ba2Cu2Cd2S5", "space_group": "C2/m", "property": "point defect", "of": {"defect": "La on Ba's site"}, "method": {"name": "HSE06 supercell at one k-point, with the atoms held where r²SCAN left them after a search in PBEsol, and corrected for its size", "program": "VASP 6.6.1, with our DFT code for the band gap and the permittivities, and pydefect 0.10.1 for the correction"}, "notes": ["Charges from +1 to −1 were calculated, in a supercell of 55 atoms whose images lie 10.1 Å apart. There, at one mean-value k-point, away from Γ, VASP relaxed eleven defect structures with PBEsol, and then, with r²SCAN, the best at each charge that the defect held. A relaxation stops, often at its first step in the second functional, once it is predicted to gain under 4 meV more in the first or 8 meV in the second, and that gain is counted. One that runs out of steps may have up to 50 meV left. The size correction (after Kumagai and Oba) uses a static permittivity of 11.6 to 19.9 by axis.", "This La has its usual valence at a charge of +1, so at −1 the last electrons may be trapped on the host's atoms beside it. Only the nearest neighbours are listed, so longer bonds may be left out.", "The remaining notes are on the crystal's structure and ground state.", "r²SCAN puts Cu's and Ag's filled d levels too high, so such a compound's gap is typically 0.6 to 1.1 eV too narrow, and can close."], "caution": "Some of these results are doubtful; see the notes after them.", "structure": {"cell": {"a": 14.717, "b": 4.102, "c": 9.204, "beta": 113.58}, "sites": [["Ba", "4i", 0.3298, 0, 0.8038], ["Cu", "4i", 0.3759, 0, 0.4533], ["Cd", "4i", 0.0503, 0, 0.7572], ["S", "2a", 0, 0, 0], ["S", "4i", 0.1285, 0, 0.4409], ["S", "4i", 0.3369, 0, 0.1852]], "relaxed_in": "r²SCAN", "starting_structure": "a calculated one from the Open Quantum Materials Database"}, "values": {"host_band_gap_eV": 2.19, "stable_charges": null, "transition_levels": [{"charges": "+1/-1", "above_valence_band_eV": null, "below_conduction_band_eV": null}]}, "ground_state": {"method": "r²SCAN", "program": "our DFT code", "energy_above_hull_meV_per_atom": 9, "magnetic_order": "none"}, "notes_on_the_results": {"notes": ["VASP then ran HSE06 on two of the defect's structures and on the perfect cell, with the atoms held. Those are the states that were stable in r²SCAN or might become so, with any other spin that lay lowest in PBEsol but that neither of the two could hold, and the hybrid hasn't tested any other charge. The valence-band top is the perfect cell's highest level, moved by r²SCAN's step from its k-point to the true top, and the gap of 2.2 eV is HSE06's by our DFT code.", "As the Fermi level rises through the gap, the defect's charge seems to go from +1 to −1. (+1/−1) isn't settled: at a charge of 0, the search for a trapped electron found only one that has at most a quarter of its orbital on any one atom, and whose depth this method can't give. Such a carrier can still be a small polaron that one atom shares with its neighbours. By r²SCAN or r²SCAN+rVV10, with the self-interaction taken out, most that we examined had over two thirds of their orbital on seven atoms. Whatever that state's energy, the charges +1 and −1 cross 1.72 eV above the valence-band top and 0.47 eV below the conduction-band bottom, so the donor level is at least that deep. The charge of −1 may not be stable at all, since the state at a charge of 0 may lie lower.", "Counting from the valence-band top, the study from r²SCAN's energies, in the same gap, has (+1/−1) unsettled at 1.64 eV. Not all of that study's levels are settled.", "At a charge of +1, it has 8 S at 2.99 to 3.64 Å and 3 Cu at 3.36 to 3.54 Å, where Ba had 8 S at 3.18 to 3.47 Å and 3 Cu at 3.55 to 3.64 Å. At a charge of −1, it has 7 S at 2.82 to 3.47 Å and 2 Cu at 3.33 to 3.59 Å, where Ba had 8 S at 3.18 to 3.47 Å and 3 Cu at 3.55 to 3.64 Å (of which 1 Cu is now 3.89 Å away and 1 S is now 3.84 Å away), and one Cd atom has moved 0.7 Å away from the defect's site.", "At a charge of −1 at least one starting structure didn't settle, or rearranged the whole cell, and is left out. Where La has a partly filled d or f shell, its levels are less sure, since its structures and spins come from semilocal functionals, and a hybrid too can misplace such a shell."], "on_the_method": {"known_error": "Twenty donors' levels were 0.13 eV from measured ones on average, but the eight deeper than 0.1 eV were 0.3 off and the worst 1.2."}}, "run_times": {"this_property": ["Our DFT code, r²SCAN single point (11 atoms, 36 k-points): 12 s on 4 vCPUs (Intel Xeon).", "Our DFT code, HSE06 single point with band energies (11 atoms, 60 k-points, bands at 5 k-points): 3.1 min on 16 vCPUs (Intel Xeon).", "Our DFT code, r²SCAN single point with band energies (11 atoms, 108 k-points, bands at 4 k-points): 21 s on 4 vCPUs (Intel Xeon).", "Our DFT code, r²SCAN DFPT Γ-point phonons, permittivity and Born charges with their ground state (11 atoms, 108 k-points, further k-points of its own for the field's response): 80 s on 16 vCPUs (AMD EPYC).", "pydefect, finite-size charge corrections, 20 runs: 2 to 3 s each on 4 vCPUs, summing to 47 s.", "Its runs, timed or not, include those on the perfect crystal, and the semilocal search for the defect's structures."]}}